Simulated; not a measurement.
{"formula": "CaLaCuGaO5", "space_group": "Cm", "property": "effective masses", "method": {"name": "r²SCAN without spin–orbit coupling or phonons, as the bare bands' conductivity masses, averaged over each edge's carriers at 300 K", "program": "The DFT code and BoltzTraP2 26.3.1", "known_error": "We have no test on magnets, whose masses depend strongly on the functional."}, "notes": ["A carrier's mass is the harmonic mean over directions.", "The distance to the next band is the least at one k-point, among the states within 0.1 eV of the edge.", "The moments are held in their order, which a real crystal may have lost at 300 K. Another order, even of nearly the same energy, can halve or double a heavy mass.", "Values are capped at 50 mₑ. A heavier mass is only rough, and the interpolation's noise can make it far too light.", "Coordinates of k are in the reciprocal axes of the conventional cell.", "The remaining notes are on the crystal's structure and ground state.", "r²SCAN can choose the wrong magnetic order, or give one to a crystal that really has none."], "caution": "Some of these results are doubtful; see the notes after them.", "structure": {"cell": {"a": 7.627, "b": 16.072, "c": 5.289, "beta": 133.7}, "sites": [["Ca", "4b", 0, 0.1413, 0], ["La", "4b", 0.0449, 0.3537, 0.0379], ["Cu", "4b", 0.0254, 0.2492, 0.5169], ["Ga", "2a", 0.0867, 0, 0.6145], ["Ga", "2a", 0.4596, 0, 0.4814], ["O", "2a", 0.1454, 0, 0.0259], ["O", "2a", 0.4052, 0, 0.7862], ["O", "4b", 0.0979, 0.4003, 0.5488], ["O", "4b", 0.2706, 0.241, 0.0155], ["O", "4b", 0.2765, 0.2416, 0.5179], ["O", "4b", 0.4607, 0.4001, 0.4014]], "relaxed_in": "r²SCAN", "starting_structure": "a calculated one from the Alexandria database"}, "values": {"electron_mass_mₑ": 1.5, "electron_masses_by_direction_mₑ": {"at 3° from c": 0.98, "at 3° from the normal to the bc plane": 1.1, "along b": "over 50"}, "electron_density_of_states_mass_mₑ": 2.9, "effective_density_of_conduction_states_at_300_K_per_cm3": 1.3e+20, "conduction_bottom_at": "near k = (0, 0.51, 0.5)", "distance_to_the_next_conduction_band_of_its_spin_eV": 2.82, "hole_mass_mₑ": 0.65, "hole_masses_by_direction_mₑ": {"normal to the bc plane": 0.28, "along c": 0.92, "along b": "over 50"}, "hole_density_of_states_mass_mₑ": 1.9, "effective_density_of_valence_states_at_300_K_per_cm3": 6.5e+19, "valence_top_at": "zone-boundary point k = (0.5, 0.5, 0)", "distance_to_the_next_valence_band_of_its_spin_eV": 0.62}, "ground_state": {"method": "r²SCAN", "program": "dft", "energy_above_hull_meV_per_atom": 42, "magnetic_order": "antiferromagnetic"}, "notes_on_the_results": {"notes": ["Electrons, whose edge lies at a point near k = (0, 0.51, 0.5): 0.98 mₑ at 3° from c, 1.07 at 3° from the normal to the bc plane and 150 along b, with a harmonic mean of 1.53. Their density-of-states mass, with all bands and valleys, is 2.92 mₑ. At the edge's own wavevector, the next band of its spin lies 2.95 eV higher. Among the states within 0.1 eV of the edge, that vertical distance falls to about 2.82 eV.", "Holes, whose edge lies at the zone-boundary point k = (0.5, 0.5, 0): 0.28 mₑ normal to the bc plane, 0.92 along c and over 2000 along b, with a harmonic mean of 0.65. Their density-of-states mass, with all bands and valleys, is 1.88 mₑ. At the edge's own wavevector, the next band of its spin lies 0.79 eV lower. Among the states within 0.1 eV of the edge, that vertical distance falls to about 0.62 eV.", "HSE06 puts the conduction bottom at zone-boundary point k = (1, 0, −0.5), so the electrons' masses may differ from these.", "The gap of these bands, 0.77 eV, is well under HSE06's, 3.13, but HSE06 can overstate the gaps of such compounds, so either may be the nearer.", "The remaining notes are on the crystal's structure and ground state.", "Without a U, the gap in r²SCAN of a compound with moments on an open d shell can be several times too narrow."]}, "run_times": {"this_property": ["r²SCAN single point with band energies, 6 runs (18 atoms, 189 k-points, spin-polarised): from 45 s (bands at 2 k-points) to 2.3 min (bands at 299 k-points) on 16 vCPUs (AMD EPYC), summing to 9.5 min.", "BoltzTraP2, band interpolation and Boltzmann transport (18 atoms, 4 bands, 642 irreducible k-points): 10 s on 4 vCPUs (AMD EPYC).", "Together these used 2.5 vCPU-hours."]}}